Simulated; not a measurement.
{"series": "The resistance of the (33-62) twin boundary in WC type conductors", "what_changes": "the conductor, and with it any crystal structure and the boundary's lowest form, such as which element lies on its plane", "about": "These values are gathered from the members' own records, and the series may have further members that aren't given here. A pair of members is compared in the methods that have both. The methods disagree on it if two put it in opposite orders, each by more than any stated margin, and it's otherwise too close to tell if one is within that margin. Signs are counted likewise. A percentage is null where the mean size is within the margin. Agreement between methods doesn't show that they're right.", "quantities": [{"quantity": "the specific resistance at 300 K, in fΩ m²", "methods_and_checks": [{"for": ["MoP (WC type)"], "about": "Landauer transmission from plane-wave DFT, in r²SCAN, PBEsol and LAK (the meta-GGA of Lebeda, Aschebrock and Kümmel), across one flat, ordered boundary that r²SCAN relaxed from potentials' proposals. The resistance leaves out the perfect crystals' ballistic one. We found no usable measurement of the resistance of a boundary or fault in such a compound. On elemental metals' clean boundaries this method missed its lab check, as in earlier studies, since real polycrystals resisted up to several times as much."}, {"for": ["TaN (WC type)"], "about": "Landauer transmission from plane-wave DFT, in r²SCAN, PBEsol and LDA, across one flat, ordered boundary that r²SCAN relaxed from potentials' proposals. The resistance leaves out the perfect crystals' ballistic one. We found no usable measurement of the resistance of a boundary or fault in such a compound. On elemental metals' clean boundaries this method missed its lab check, as in earlier studies, since real polycrystals resisted up to several times as much."}, {"for": ["WC (WC type)"], "about": "Landauer transmission from plane-wave DFT, in r²SCAN, PBEsol, LAK (the meta-GGA of Lebeda, Aschebrock and Kümmel) and PBEsol+SOC (with spin–orbit coupling), across one flat, ordered boundary that r²SCAN relaxed from potentials' proposals. The resistance leaves out the perfect crystals' ballistic one. We found no usable measurement of the resistance of a boundary or fault in such a compound. On elemental metals' clean boundaries this method missed its lab check, as in earlier studies, since real polycrystals resisted up to several times as much."}], "members": [{"member": "MoP (WC type)", "r²SCAN": 3.29, "PBEsol": 3.13, "LAK": 3.47}, {"member": "TaN (WC type)", "note": "In r²SCAN, PBEsol and LDA: a crystal has few channels. In LDA: the program warned of lost moment.", "r²SCAN": 50.9, "PBEsol": 42.0, "LDA": 41.3}, {"member": "WC (WC type)", "r²SCAN": 13.3, "PBEsol": 11.2, "LAK": 17.3, "PBEsol+SOC": 11.2}], "agreement": {"margin": 0.02, "all methods": {"on_each_member's_sign": {"agree": 3, "disagree": 0}, "on_each_pair's_order": {"agree": 3, "disagree": 0}}, "PBEsol against r²SCAN": {"on_each_member's_sign": {"agree": 3, "disagree": 0}, "on_each_pair's_order": {"agree": 3, "disagree": 0}, "mean_difference": -3.72, "mean_absolute_difference_as_percent_of_the_mean_size": 16.5, "mean_absolute_difference_in_changes_between_members_as_percent_of_their_mean_size": 18.4}, "LAK against r²SCAN": {"on_each_member's_sign": {"agree": 2, "disagree": 0}, "on_each_pair's_order": {"agree": 1, "disagree": 0}, "mean_difference": 2.09, "mean_absolute_difference_as_percent_of_the_mean_size": 25.2, "mean_absolute_difference_in_changes_between_members_as_percent_of_their_mean_size": 38.2}}}]}